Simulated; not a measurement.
{"formula": "Y2Ir2Zn15", "space_group": "R-3m", "property": "electric field gradients and quadrupole couplings", "method": {"name": "r²SCAN", "program": "dft", "known_error": "In our tests on 74 crystals, 83 quadrupole couplings of various elements lay typically 10% from the measured ones, and within 25% four times in five, though small ones can be far off."}, "notes": ["Spin–orbit coupling is left out, which can move the gradients at and beside Ir. In our tests it moved some heavy elements' by next to nothing, and Bi's in Bi₂Se₃ by over half."], "caution": "Some of these results are doubtful; see the notes after them.", "values": {"sites": null}, "structure": {"cell": {"a": 8.879, "c": 12.865}, "sites": [["Y", "6c", 0, 0, 0.3327], ["Ir", "6c", 0, 0, 0.1094], ["Zn", "9d", 0.5, 0, 0.5], ["Zn", "18f", 0.2827, 0, 0], ["Zn", "18h", 0.1656, 0.8344, 0.4836]], "relaxed_in": "r²SCAN", "starting_structure": "a calculated one from the Alexandria database"}, "ground_state": {"method": "r²SCAN", "program": "dft", "energy_above_hull_meV_per_atom": 41, "magnetic_order": "none"}, "notes_on_the_results": {"notes": ["The gradients are for atoms at rest. Vzz is the tensor's principal value of largest size, in 10²¹ V/m², and η its asymmetry. C_Q is the size of eQVzz/h, for ¹⁹¹Ir, which has spin 3/2 and Q = +816 mb (Stone, IAEA, INDC(NDS)-0833, 2021). A site's number counts its element's sites in the structure's order. None is given as a value, since a gradient at Ir didn't settle.", "The gradient at Ir didn't settle, since its Vzz of about +0.01 changes by 0.50 on a coarser mesh of k-points.", "Vzz at other sites: Y −3.79, Zn1 −5.36, Zn2 +1.93, Zn3 +3.00 (with η = 0.93, so of unsure sign).", "At another element's site that isn't called unsure, a coarser mesh of k-points may change the gradient by up to a quarter, or by 0.04 × 10²¹ V/m² where it is small."]}, "run_times": {"this_property": ["r²SCAN single point with electric field gradients, 2 runs (19 atoms, 800 eV cutoff): 2.1 min (400 k-points) and 2.8 min (686 k-points) on 16 vCPUs (Intel Xeon)."]}}